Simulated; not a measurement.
{"formula": "In(HF2)F2", "space_group": "C2/c", "property": "refractive index and optical absorption", "method": {"name": "r²SCAN+rVV10 by independent particles, moved to HSE06's gap, without excitons, local fields, phonons or spin–orbit coupling", "program": "dft", "known_error": "In our tests on 54 crystals with direct gaps over 1.2 eV, it missed the refractive index measured below the gap by 3% on average, while Abbe numbers were about a quarter too high, and absorption near the edge was often only half the measured."}, "notes": ["Local fields would lower the index and the absorption most for light polarised perpendicular to its layers. In our tests on four layered semiconductors, that index less the one within the layers was 0.2 to 0.6 too high, so a large birefringence may be half the real one, and a small one many times too small or of the wrong sign.", "The onsets rest on HSE06's gap, which is too narrow in such halides, and leave out excitons, which lower a real edge and so take back part of that error. In our tests on five, that gap lay from 1.5 eV under the measured edge of absorption to 0.3 above it.", "The remaining notes are on the crystal's structure and ground state.", "The gap of a halide in r²SCAN+rVV10 is typically 25 to 35% too narrow, by our tests."], "caution": "The crystal's structure or ground state is in some doubt; see the notes after the results.", "values": {"refractive_index_at_long_wavelengths": 1.47, "electronic_permittivity": 2.17, "refractive_index_at_589_nm": 1.48, "refractive_index_at_589_nm_by_polarisation": {"at 51° from c": 1.46, "along b": 1.47, "at 16° from a": 1.52}, "birefringence_at_long_wavelengths": 0.051, "birefringence_at_589_nm": 0.052, "abbe_number": 82, "onset_of_direct_absorption_at_1_per_μm_eV": 6.77, "onset_above_band_gap_eV": 0.12, "onset_of_direct_absorption_at_10_per_μm_eV": 7.64, "direct_absorption_at_589_nm_per_μm": 0, "efficiency_of_an_ideal_solar_cell_0.5_μm_thick_by_direct_absorption_percent": 0.0}, "structure": {"cell": {"a": 5.371, "b": 11.937, "c": 5.314, "beta": 125.44}, "sites": [["In", "4e", 0, 0.0816, 0.25], ["H", "4e", 0, 0.6905, 0.25], ["F", "8f", 0.2368, 0.0542, 0.7219], ["F", "8f", 0.196, 0.3039, 0.7239]], "relaxed_in": "r²SCAN+rVV10", "starting_structure": "a calculated one from the Alexandria database"}, "ground_state": {"method": "r²SCAN+rVV10", "program": "dft", "energy_above_hull_meV_per_atom": 68, "magnetic_order": "none"}, "notes_on_the_results": {"notes": ["Every transition is moved up by 1.51 eV, which makes the least direct gap 6.65 eV, as in HSE06. That is also its band gap.", "The transition across r²SCAN+rVV10's least direct gap, at Γ, is weak: its Kane energy 2|p|²/m is 0.79 eV, as a mean over polarisations. The first transition at that point whose mean Kane energy is 1 eV or more lies 0.48 eV higher.", "Some polarisation reaches 1 per μm at 6.67 eV, and at 7.22 eV all of them do, a spread of 0.55 eV. The first polarisation lies at 17° from a and the last along b, 90° apart.", "Up to 14 eV, the mean ε₂, smoothed by 0.1 eV, has peaks of 1.2 at 10.4 eV and 1.5 at 12.8 eV.", "The remaining notes are on the crystal's structure and ground state.", "The crystal's relaxation moved far from the starting structure."]}, "run_times": {"this_property": ["HSE06 single point with band energies (12 atoms, 40 k-points, bands at 7 k-points): 19 s on 16 vCPUs (Intel Xeon).", "r²SCAN+rVV10 single point with independent-particle optics (12 atoms, 135 k-points, 75 bands, k·p interpolation between the k-points): 58 s on 4 vCPUs (Intel Xeon).", "r²SCAN+rVV10 single point with independent-particle optics (12 atoms, 135 k-points, 1 k-point for the optics, 22 empty bands): 30 s on 4 vCPUs (Intel Xeon).", "Together these used 11 vCPU-minutes."]}}